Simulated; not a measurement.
{"formula": "Tl2Np2HfS6", "space_group": "C2/m", "property": "orbital make-up of the electronic states", "method": {"name": "r²SCAN+rVV10, with Löwdin's projections of the states", "program": "our DFT code", "known_error": "In our tests on 61 crystals, our DFT code and VASP agreed within 0.05 eV on a centre and 1 point on a share nine times in ten, but another choice of orbitals often changes a share by 10 to 60% of itself, and typically moves a centre by 0.1 eV, or by 0.3 for an early metal's d and 0.7 for a metal's p."}, "notes": ["Our DFT code projects the states on free atoms' orbitals, made orthogonal by Löwdin's method, and our own script averages over energy, so counts and shares are approximate.", "A shell's centre is the mean energy of the middle 80% of its filled states, over all its element's atoms, and its marks are the means around their 10% and 90% points. Its count includes its share of the bonds, so a formally empty shell has one too.", "Energies are from the valence-band top, and states are counted down to −12 eV, or −17 for Tl 6s, Tl 6p, Np 6d, Hf 5d and S 3p. A shell may have gaps between its marks, so its centre is a mean and needn't be a level. Weight in a distant band can pull a mark far out, and the centre too.", "In reality the 5f states of Np are much changed by spin–orbit coupling and by correlation, which are left out, so their figures are only a rough guide.", "The shares of the highest filled and the lowest empty state are means over any states that are degenerate with them. Those within 0.3 eV can differ, since a flatter band nearby can outweigh that state.", "The rest of the states lies in shells that aren't named, such as most elements' outer s, or in no orbital, as between the atoms. Most metals' empty p shells aren't projected on, so their neighbours' counts and shares take in part of that weight.", "The d shell of Np is wide enough to take in part of the neighbours' states, so its weight in the filled states can be too high.", "These states are calculated without spin–orbit coupling, which would split Hf 5d and Tl 6p.", "The remaining notes are on the crystal's structure and ground state.", "A partly filled 5f shell has several states in r²SCAN, and a calculation can end in one that is up to 0.1 eV per atom above the lowest, with another gap and another ranking of the magnetic orders.", "The ground state's moments on neptunium are the spins alone, without the orbital moments that spin–orbit coupling brings. The real moments on neptunium, and their order, may be quite different, or they may vanish.", "r²SCAN puts the filled 5f levels of neptunium too high and the empty ones too low, so the real gap may be much wider than r²SCAN's.", "With spin–orbit coupling a gap in r²SCAN+rVV10 is usually too narrow, so it needn't be nearer the real one than the gap without.", "r²SCAN+rVV10 can choose the wrong magnetic order, or give one to a crystal that really has none."], "values": {"filled_shells": {"Tl 6s": {"electrons_per_atom": 1.9, "centre_eV": -5.03, "lower_mark_eV": -6.6, "upper_mark_eV": -1.9}, "Tl 6p": {"electrons_per_atom": 0.9, "centre_eV": null, "lower_mark_eV": null, "upper_mark_eV": -2.3}, "Np 6d": {"electrons_per_atom": 2.0, "centre_eV": null, "lower_mark_eV": null, "upper_mark_eV": -2.1}, "Np 5f": {"electrons_per_atom": 4.2, "centre_eV": -0.49, "lower_mark_eV": -2.1, "upper_mark_eV": -0.1}, "Hf 5d": {"electrons_per_atom": 2.6, "centre_eV": null, "lower_mark_eV": null, "upper_mark_eV": -1.8}, "S 3p": {"electrons_per_atom": 4.6, "centre_eV": -3.21, "lower_mark_eV": -4.8, "upper_mark_eV": -2.0}}, "shares_within_0.3_eV_of_the_valence_band_top_percent": {"Np 5f": 81, "S 3p": 11, "Hf 5d": 3, "Np 6d": 3, "Tl 6p": 1, "the rest": 1}, "shares_within_0.3_eV_of_the_conduction_band_bottom_percent": {"Np 6d": 35, "Hf 5d": 28, "Np 5f": 12, "S 3p": 11, "Tl 6p": 6, "the rest": 8}, "shares_of_the_highest_filled_state_percent": {"Np 5f": 74, "S 3p": 19, "Hf 5d": 3, "Np 6d": 2, "the rest": 2}, "shares_of_the_lowest_empty_state_percent": {"Np 6d": 40, "Hf 5d": 24, "Tl 6p": 9, "S 3p": 8, "Np 5f": 7, "the rest": 11}}, "structure": {"cell": {"a": 6.901, "b": 11.837, "c": 7.758, "beta": 107.58}, "sites": [["Tl", "4g", 0, 0.1713, 0], ["Np", "4h", 0, 0.3339, 0.5], ["Hf", "2c", 0, 0, 0.5], ["S", "4i", 0.2377, 0, 0.3008], ["S", "8j", 0.2219, 0.1545, 0.6957]], "relaxed_in": "r²SCAN+rVV10", "starting_structure": "a calculated one from the Alexandria database"}, "ground_state": {"method": "r²SCAN+rVV10", "program": "our DFT code", "energy_above_hull_meV_per_atom": 51, "magnetic_order": "antiferromagnetic"}, "notes_on_the_results": {"notes": ["Part of Tl 6p lies far down, among the s bands, which pull its lower mark down to −12.9 eV, and can pull its centre too, which comes out at −5.20 eV, so neither is given as a value.", "Part of Np 6d lies far down, among the s bands, which pull its lower mark down to −13.0 eV, and can pull its centre too, which comes out at −4.98 eV, so neither is given as a value.", "Part of Hf 5d lies far down, among the s bands, which pull its lower mark down to −11.6 eV, and can pull its centre too, which comes out at −4.32 eV, so neither is given as a value."]}, "run_times": {"this_property": ["Our DFT code, r²SCAN+rVV10 single point with density of states (22 atoms, 48 k-points, 320-point k-mesh for the density of states, spin-polarised): 39 min on 16 vCPUs (Intel Xeon)."]}}